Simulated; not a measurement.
{"formula": "ZnGeO3", "space_group": "R-3", "property": "point defect", "of": {"defect": "interstitial H"}, "method": {"name": "r²SCAN supercell at one k-point, searched from several starting structures in PBEsol, corrected for its size, and set against HSE06's band edges", "program": "VASP 6.6.1, with our DFT code for the band edges and the permittivity, and pydefect 0.10.1 for the correction", "known_error": "Hydrogen's levels were 0.07 eV from measured ones on average in eight semiconductors, though in wide gaps it came out deep where a shallow state is also seen; formation energies were 0.5 eV off for Schottky and Frenkel pairs, nearly all in halides, and a like calculation of neutral oxygen vacancies was 0.8 eV off."}, "notes": ["Charges from +1 to −1 were calculated, in a supercell of 80 atoms whose images lie 9.9 Å apart. There, at one mean-value k-point, away from Γ, VASP relaxed ten defect structures with PBEsol, and then, with r²SCAN, the best at each charge that the defect held. A relaxation stops, often at its first step in the second functional, once it is predicted to gain under 4 meV more in the first or 8 meV in the second, and that gain is counted. One that runs out of steps may have up to 50 meV left. The size correction (after Kumagai and Oba) uses a static permittivity of 11.9 to 18.6 by axis.", "Only its likeliest places were calculated, so a lower one may have been missed. Only the nearest neighbours are listed, so longer bonds may be left out. HSE06 often makes so wide a gap too narrow, by a few tenths of an eV or, in the widest, by over 2 eV, so levels may lie further from one edge or both than is given, and one just inside the true gap may be missed. The edges' error also passes into the formation energies of charged states, and of those with a shallow or localised carrier.", "The remaining notes are on the crystal's structure and ground state.", "The gap in r²SCAN is typically 20 to 30% too narrow, by our tests."], "caution": "Some of these results are doubtful; see the notes after them.", "values": {"host_band_gap_eV": 4.42, "stable_charges": [1, 0], "transition_levels": [{"charges": "+1/0", "above_valence_band_eV": 4.4, "below_conduction_band_eV": 0.02, "kind": "shallow donor"}], "formation_energy_with_fermi_level_at_valence_band_top_eV": {"+1": -1.97, "0": 2.43}, "formation_energy_with_fermi_level_in_mid_gap_eV": 0.24, "growth_for_these_energies": {"favours_the_defect": "most", "chemical_potentials_from_elements_at_0_K_eV": {"H": -0.71}, "in_equilibrium_with": ["H₂ gas at 1000 K and 1 bar"]}}, "structure": {"cell": {"a": 4.966, "c": 13.852}, "sites": [["Zn", "6c", 0, 0, 0.1326], ["Ge", "6c", 0, 0, 0.3437], ["O", "18f", 0.015, 0.3765, 0.9237]], "relaxed_in": "r²SCAN", "starting_structure": "a calculated one from the Materials Project"}, "ground_state": {"method": "r²SCAN", "program": "our DFT code", "energy_above_hull_meV_per_atom": 16, "magnetic_order": "none"}, "notes_on_the_results": {"notes": ["Aligned by the mean electrostatic potential, HSE06's valence-band top lies 0.91 eV below r²SCAN's, and its conduction-band bottom 0.33 eV above r²SCAN's, whose gap is 3.18 eV with the supercell's settings. Unless it is said below, a deep level stays put while those edges move, so its depth changes by that edge's shift.", "The level (+1/0) is shallow: no deeper state of its electron was found by a search that began in PBEsol, and a hydrogen-like model with a calculated band mass of 0.26 free-electron masses binds it by roughly 0.019 eV.", "At a charge of +1, it has 1 O at 1.00 Å.", "With the Fermi level at the valence-band top, the formation energy is 7.88 eV at a charge of −1. By these runs that charge is never stable, and in a larger cell the defect may not keep it.", "H₂ is taken as no richer than at 1000 K and 1 bar, and all else is at 0 K. Steam and hydrogen's other gaseous compounds are counted only as solids at 0 K, so in a crystal that hydrogen reduces easily the true formation energy is higher. With the Fermi level less than 1.97 eV above the valence-band top its energy is below zero, so it would form until it had pushed the Fermi level back.", "The remaining notes are on the crystal's structure and ground state.", "Learned potentials relaxed some other structures of this formula and put them higher, and DFT didn't calculate them, so one may still be lower."]}, "run_times": {"this_property": ["Our DFT code, r²SCAN single point (10 atoms, 98 k-points): 5 s on 4 vCPUs (Intel Xeon 6975P-C).", "Our DFT code, HSE06 single point with band energies (10 atoms, 4×4×4 k-mesh, bands at 1 k-point): 23 s on 16 vCPUs (AMD EPYC).", "Our DFT code, r²SCAN single point with band energies (10 atoms, 6×6×6 k-mesh, bands at 4 k-points): 7 s on 4 vCPUs (Intel Xeon Platinum 8175M).", "Our DFT code, r²SCAN DFPT Γ-point phonons, permittivity and Born charges with their ground state (10 atoms, 98 k-points, further k-points of its own for the field's response): 24 s on 4 vCPUs (AMD EPYC).", "pydefect, finite-size charge corrections, 11 runs: 2 to 3 s each on 4 vCPUs (AMD EPYC), summing to 23 s.", "Its runs, timed or not, include those on the perfect crystal, and any on an element, but not those behind its hull of competing phases."]}}